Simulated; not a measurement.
{"material": "amorphous Hf₀.₇Sm₀.₃O₁.₈₅ on 4H-SiC", "family": "amorphous insulators on GaN and silicon carbide", "design": {"channel": "4H-SiC", "host": "Hf", "guest": "Sm", "share": 0.3, "nitrogen": 0}, "what": "one periodic stack of amorphous Hf₀.₇Sm₀.₃O₁.₈₅ and 4H-SiC(0001), with two interfaces", "formula": "Hf23Sm10C120H24O73Si120", "method": "Quenched from the melt with the learned potential PET-MAD, and partly relaxed in r²SCAN (our DFT code) with the channel's inner planes held. The barriers use this stack's line-up, HSE06 edges for the channel, and dielectric-dependent PBE0 edges for the vibrating glass. The channel is two mirrored halves, whose backs are capped with hydrogen and face each other across a gap.", "check_against_measurements": {"summary": "Barriers for holes were compared with 18 photoemission values from three groups, mostly of simple oxides on GaN. A change of insulator within one group's values was 0.63 eV off, against 1.03 eV for predicting no change, but among the metal oxides alone it was hardly better than predicting no change. Barriers for electrons failed the same check (1.6 eV off, no better than no change), and oxynitrides, the interface's own dipole and the other properties are unchecked.", "properties": {"barrier for holes": {"bar": "missed, with an error in a change of 0.63 eV, where 0.5 was allowed and predicting no change gives 1.03", "least_change_taken_as_resolved": "0.65 eV"}}, "failed": {"barrier for electrons": "an error in a change of 1.63 eV, against a bar of 0.50 and 1.60 for predicting no change"}}, "known_limit": "Against 12 measured cases on GaN and SiC, ten of this method's conduction edges were within about 0.8 eV, as often high as low. MgO's was about 3 eV too low, and that of an oxide of Al and Ti 1.5 eV too high. So a change in the barrier for electrons between insulators was no better than predicting none. Where our DFT code holds a lanthanide's 4f shell in the core, it uses pslibrary's PAW files with an added f projector. That projector was set by agreement with VASP, so a repeat in VASP isn't wholly independent.", "caveats": ["The learned potential treated Sm as Y. DFT has Sm with its 4f shell in the core, so the edges leave out any 4f levels.", "By our own rule, a cell is partly crystallised if its cations' strongest Bragg peak is over half a perfect crystal's. Glassy ones have 0.15 to 0.4 of it, and some lie between.", "The hybrid's gaps of these glasses can miss those of real films by about 2 eV either way. Silica's is 9.9 eV against a measured 8.9 (Afanas'ev and Stesmans, 2000), and MgO's barriers on GaN are 2.3 eV for holes and 0.1 for electrons, against a measured 1.2 and 2.8 (Supardan and colleagues, 2019)."], "against_photoemission": "This very pair wasn't compared. In the check's HfO₂ on 4H-SiC, the insulator's conduction edge over the channel's valence edge is 0.23 eV above one group's measured value, and the barrier for holes is 0.57 eV above one group's measured value. This design may miss by another amount.", "quench_ps": 13.8, "partly_crystallised": false, "strongest_bragg_peak_of_the_cations": 0.324, "barriers_ev": {"electrons": 0.604, "holes": 2.293}, "r2scan_gap_at_one_k_point_ev": 3.049, "largest_force_left_ev_angstrom": 0.081, "structure_from_learned_potential": {"lattice_angstrom": [[9.228, 5.328, 0.0], [-9.228, 5.328, 0.0], [0.0, 0.0, 44.002]], "sites_fractional": [["Si", 0.9995, 0.4994, 0.6228], ["Si", 0.1674, 0.8423, 0.6242], ["Si", 0.9887, 0.9944, 0.6237], ["Si", 0.1615, 0.334, 0.6239], ["Si", 0.3321, 0.6709, 0.6237], ["Si", 0.3361, 0.1711, 0.6242], ["Si", 0.4963, 0.5029, 0.6236], ["Si", 0.6632, 0.8347, 0.6234], ["Si", 0.5034, 0.0074, 0.622], ["Si", 0.6698, 0.3404, 0.6225], ["Si", 0.834, 0.6699, 0.6218], ["Si", 0.8314, 0.1676, 0.6226], ["C", 0.1652, 0.6708, 0.6099], ["C", 0.3342, 0.0055, 0.6086], ["C", 0.1632, 0.1652, 0.6112], ["C", 0.3298, 0.5014, 0.6095], ["C", 0.4986, 0.8356, 0.6087], ["C", 0.4999, 0.3373, 0.6092], ["C", 0.6646, 0.6674, 0.609], ["C", 0.829, 0.0001, 0.6083], ["C", 0.6689, 0.1736, 0.6082], ["C", 0.8355, 0.5041, 0.6083], ["C", 0.9991, 0.8358, 0.6084], ["C", 0.9989, 0.3342, 0.6082], ["Si", 0.1665, 0.6676, 0.5663], ["Si", 0.3332, 0.0011, 0.5658], ["Si", 0.1659, 0.166, 0.5666], ["Si", 0.3326, 0.5002, 0.5661], ["Si", 0.4997, 0.8334, 0.5658], ["Si", 0.4997, 0.3337, 0.5659], ["Si", 0.666, 0.6666, 0.5658], ["Si", 0.8325, 0.9998, 0.5656], ["Si", 0.6671, 0.168, 0.5655], ["Si", 0.8339, 0.5006, 0.5654], ["Si", 0.0001, 0.8339, 0.5656], ["Si", 0.0, 0.3336, 0.5655], ["C", 0.1667, 0.5, 0.5514], ["C", 0.3333, 0.8333, 0.5514], ["C", 0.1667, 1.0, 0.5514], ["C", 0.3333, 0.3333, 0.5514], ["C", 0.5, 0.6667, 0.5514], ["C", 0.5, 0.1667, 0.5514], ["C", 0.6667, 0.5, 0.5514], ["C", 0.8333, 0.8333, 0.5514], ["C", 0.6667, 1.0, 0.5514], ["C", 0.8333, 0.3333, 0.5514], ["C", 0.0, 0.6667, 0.5514], ["C", 0.0, 0.1667, 0.5514], ["Si", 0.1667, 0.5, 0.5084], ["Si", 0.3333, 0.8333, 0.5084], ["Si", 0.1667, 1.0, 0.5084], ["Si", 0.3333, 0.3333, 0.5084], ["Si", 0.5, 0.6667, 0.5084], ["Si", 0.5, 0.1667, 0.5084], ["Si", 0.6667, 0.5, 0.5084], ["Si", 0.8333, 0.8333, 0.5084], ["Si", 0.6667, 1.0, 0.5084], ["Si", 0.8333, 0.3333, 0.5084], ["Si", 0.0, 0.6667, 0.5084], ["Si", 0.0, 0.1667, 0.5084], ["C", 0.1667, 0.6667, 0.494], ["C", 0.3333, 0.0, 0.494], ["C", 0.1667, 0.1667, 0.494], ["C", 0.3333, 0.5, 0.494], ["C", 0.5, 0.8333, 0.494], ["C", 0.5, 0.3333, 0.494], ["C", 0.6667, 0.6667, 0.494], ["C", 0.8333, 0.0, 0.494], ["C", 0.6667, 0.1667, 0.494], ["C", 0.8333, 0.5, 0.494], ["C", 0.0, 0.8333, 0.494], ["C", 0.0, 0.3333, 0.494], ["Si", 0.1667, 0.6667, 0.4511], ["Si", 0.3333, 0.0, 0.4511], ["Si", 0.1667, 0.1667, 0.4511], ["Si", 0.3333, 0.5, 0.4511], ["Si", 0.5, 0.8333, 0.4511], ["Si", 0.5, 0.3333, 0.4511], ["Si", 0.6667, 0.6667, 0.4511], ["Si", 0.8333, 0.0, 0.4511], ["Si", 0.6667, 0.1667, 0.4511], ["Si", 0.8333, 0.5, 0.4511], ["Si", 0.0, 0.8333, 0.4511], ["Si", 0.0, 0.3333, 0.4511], ["C", 1.0, 0.5, 0.437], ["C", 0.1667, 0.8333, 0.437], ["C", 0.0, 0.0, 0.437], ["C", 0.1667, 0.3333, 0.437], ["C", 0.3333, 0.6667, 0.437], ["C", 0.3333, 0.1667, 0.437], ["C", 0.5, 0.5, 0.437], ["C", 0.6667, 0.8333, 0.437], ["C", 0.5, 1.0, 0.437], ["C", 0.6667, 0.3333, 0.437], ["C", 0.8333, 0.6667, 0.437], ["C", 0.8333, 0.1667, 0.437], ["Si", 1.0, 0.5, 0.3939], ["Si", 0.1667, 0.8333, 0.3939], ["Si", 0.0, 0.0, 0.3939], ["Si", 0.1667, 0.3333, 0.3939], ["Si", 0.3333, 0.6667, 0.3939], ["Si", 0.3333, 0.1667, 0.3939], ["Si", 0.5, 0.5, 0.3939], ["Si", 0.6667, 0.8333, 0.3939], ["Si", 0.5, 1.0, 0.3939], ["Si", 0.6667, 0.3333, 0.3939], ["Si", 0.8333, 0.6667, 0.3939], ["Si", 0.8333, 0.1667, 0.3939], ["C", 0.1667, 0.6667, 0.3796], ["C", 0.3333, 0.0, 0.3796], ["C", 0.1667, 0.1667, 0.3796], ["C", 0.3333, 0.5, 0.3796], ["C", 0.5, 0.8333, 0.3796], ["C", 0.5, 0.3333, 0.3796], ["C", 0.6667, 0.6667, 0.3796], ["C", 0.8333, 0.0, 0.3796], ["C", 0.6667, 0.1667, 0.3796], ["C", 0.8333, 0.5, 0.3796], ["C", 0.0, 0.8333, 0.3796], ["C", 0.0, 0.3333, 0.3796], ["H", 0.1667, 0.6667, 0.3553], ["H", 0.3333, 0.0, 0.3553], ["H", 0.1667, 0.1667, 0.3553], ["H", 0.3333, 0.5, 0.3553], ["H", 0.5, 0.8333, 0.3553], ["H", 0.5, 0.3333, 0.3553], ["H", 0.6667, 0.6667, 0.3553], ["H", 0.8333, 0.0, 0.3553], ["H", 0.6667, 0.1667, 0.3553], ["H", 0.8333, 0.5, 0.3553], ["H", 0.0, 0.8333, 0.3553], ["H", 0.0, 0.3333, 0.3553], ["Si", 0.0044, 0.5017, 0.9996], ["Si", 0.1659, 0.8298, 0.0006], ["Si", 1.0, 0.9954, 0.0007], ["Si", 0.1654, 0.3302, 0.0011], ["Si", 0.3358, 0.6637, 0.0013], ["Si", 0.334, 0.1676, 0.0005], ["Si", 0.5044, 0.5061, 0.9997], ["Si", 0.6671, 0.8364, 0.0002], ["Si", 0.498, 0.9954, 0.9977], ["Si", 0.6674, 0.328, 0.9984], ["Si", 0.8299, 0.6653, 0.9994], ["Si", 0.8346, 0.1695, 0.9984], ["C", 0.1685, 0.6662, 0.0148], ["C", 0.3333, 0.9992, 0.0132], ["C", 0.1658, 0.1638, 0.0147], ["C", 0.334, 0.4958, 0.0145], ["C", 0.5006, 0.8336, 0.0146], ["C", 0.5029, 0.3356, 0.0132], ["C", 0.6682, 0.6696, 0.0146], ["C", 0.8357, 0.0027, 0.0133], ["C", 0.6655, 0.1625, 0.0133], ["C", 0.8335, 0.4989, 0.0125], ["C", 0.9983, 0.829, 0.0144], ["C", 0.0, 0.3335, 0.0143], ["Si", 0.1668, 0.6665, 0.0574], ["Si", 0.3337, 0.9998, 0.0568], ["Si", 0.1664, 0.1661, 0.0575], ["Si", 0.3336, 0.4991, 0.0574], ["Si", 0.5003, 0.834, 0.0571], ["Si", 0.5008, 0.334, 0.0567], ["Si", 0.6669, 0.6671, 0.0573], ["Si", 0.8336, 0.0009, 0.0568], ["Si", 0.6663, 0.1656, 0.0565], ["Si", 0.8332, 0.4997, 0.0565], ["Si", 0.9994, 0.8322, 0.0573], ["Si", 0.9996, 0.3333, 0.0572], ["C", 0.1667, 0.5, 0.0714], ["C", 0.3333, 0.8333, 0.0714], ["C", 0.1667, 1.0, 0.0714], ["C", 0.3333, 0.3333, 0.0714], ["C", 0.5, 0.6667, 0.0714], ["C", 0.5, 0.1667, 0.0714], ["C", 0.6667, 0.5, 0.0714], ["C", 0.8333, 0.8333, 0.0714], ["C", 0.6667, 1.0, 0.0714], ["C", 0.8333, 0.3333, 0.0714], ["C", 0.0, 0.6667, 0.0714], ["C", 0.0, 0.1667, 0.0714], ["Si", 0.1667, 0.5, 0.1144], ["Si", 0.3333, 0.8333, 0.1144], ["Si", 0.1667, 1.0, 0.1144], ["Si", 0.3333, 0.3333, 0.1144], ["Si", 0.5, 0.6667, 0.1144], ["Si", 0.5, 0.1667, 0.1144], ["Si", 0.6667, 0.5, 0.1144], ["Si", 0.8333, 0.8333, 0.1144], ["Si", 0.6667, 1.0, 0.1144], ["Si", 0.8333, 0.3333, 0.1144], ["Si", 0.0, 0.6667, 0.1144], ["Si", 0.0, 0.1667, 0.1144], ["C", 0.1667, 0.6667, 0.1288], ["C", 0.3333, 0.0, 0.1288], ["C", 0.1667, 0.1667, 0.1288], ["C", 0.3333, 0.5, 0.1288], ["C", 0.5, 0.8333, 0.1288], ["C", 0.5, 0.3333, 0.1288], ["C", 0.6667, 0.6667, 0.1288], ["C", 0.8333, 0.0, 0.1288], ["C", 0.6667, 0.1667, 0.1288], ["C", 0.8333, 0.5, 0.1288], ["C", 0.0, 0.8333, 0.1288], ["C", 0.0, 0.3333, 0.1288], ["Si", 0.1667, 0.6667, 0.1717], ["Si", 0.3333, 0.0, 0.1717], ["Si", 0.1667, 0.1667, 0.1717], ["Si", 0.3333, 0.5, 0.1717], ["Si", 0.5, 0.8333, 0.1717], ["Si", 0.5, 0.3333, 0.1717], ["Si", 0.6667, 0.6667, 0.1717], ["Si", 0.8333, 0.0, 0.1717], ["Si", 0.6667, 0.1667, 0.1717], ["Si", 0.8333, 0.5, 0.1717], ["Si", 0.0, 0.8333, 0.1717], ["Si", 0.0, 0.3333, 0.1717], ["C", 1.0, 0.5, 0.1858], ["C", 0.1667, 0.8333, 0.1858], ["C", 0.0, 0.0, 0.1858], ["C", 0.1667, 0.3333, 0.1858], ["C", 0.3333, 0.6667, 0.1858], ["C", 0.3333, 0.1667, 0.1858], ["C", 0.5, 0.5, 0.1858], ["C", 0.6667, 0.8333, 0.1858], ["C", 0.5, 1.0, 0.1858], ["C", 0.6667, 0.3333, 0.1858], ["C", 0.8333, 0.6667, 0.1858], ["C", 0.8333, 0.1667, 0.1858], ["Si", 1.0, 0.5, 0.2289], ["Si", 0.1667, 0.8333, 0.2289], ["Si", 0.0, 0.0, 0.2289], ["Si", 0.1667, 0.3333, 0.2289], ["Si", 0.3333, 0.6667, 0.2289], ["Si", 0.3333, 0.1667, 0.2289], ["Si", 0.5, 0.5, 0.2289], ["Si", 0.6667, 0.8333, 0.2289], ["Si", 0.5, 1.0, 0.2289], ["Si", 0.6667, 0.3333, 0.2289], ["Si", 0.8333, 0.6667, 0.2289], ["Si", 0.8333, 0.1667, 0.2289], ["C", 0.1667, 0.6667, 0.2432], ["C", 0.3333, 0.0, 0.2432], ["C", 0.1667, 0.1667, 0.2432], ["C", 0.3333, 0.5, 0.2432], ["C", 0.5, 0.8333, 0.2432], ["C", 0.5, 0.3333, 0.2432], ["C", 0.6667, 0.6667, 0.2432], ["C", 0.8333, 0.0, 0.2432], ["C", 0.6667, 0.1667, 0.2432], ["C", 0.8333, 0.5, 0.2432], ["C", 0.0, 0.8333, 0.2432], ["C", 0.0, 0.3333, 0.2432], ["H", 0.1667, 0.6667, 0.2675], ["H", 0.3333, 0.0, 0.2675], ["H", 0.1667, 0.1667, 0.2675], ["H", 0.3333, 0.5, 0.2675], ["H", 0.5, 0.8333, 0.2675], ["H", 0.5, 0.3333, 0.2675], ["H", 0.6667, 0.6667, 0.2675], ["H", 0.8333, 0.0, 0.2675], ["H", 0.6667, 0.1667, 0.2675], ["H", 0.8333, 0.5, 0.2675], ["H", 0.0, 0.8333, 0.2675], ["H", 0.0, 0.3333, 0.2675], ["O", 0.961, 0.9693, 0.661], ["O", 0.418, 0.6399, 0.8493], ["O", 0.0015, 0.1659, 0.9116], ["Sm", 0.299, 0.4979, 0.6952], ["O", 0.0875, 0.5339, 0.8437], ["O", 0.3232, 0.8341, 0.838], ["Hf", 0.8148, 0.7044, 0.8302], ["O", 0.2176, 0.0967, 0.7904], ["O", 0.9695, 0.0695, 0.7874], ["Sm", 0.2825, 0.7445, 0.931], ["Sm", 0.6483, 0.1266, 0.9251], ["Sm", 0.3571, 0.8729, 0.6868], ["O", 0.5021, 0.6666, 0.7797], ["O", 0.3416, 0.6549, 0.9652], ["Hf", 0.5078, 0.8502, 0.8685], ["O", 0.0858, 0.778, 0.7745], ["O", 0.4717, 0.4025, 0.7796], ["O", 0.8406, 0.1872, 0.9607], ["O", 0.8133, 0.3562, 0.7141], ["Hf", 0.3838, 0.2185, 0.7559], ["O", 0.5351, 0.2417, 0.7232], ["O", 0.6657, 0.8267, 0.6605], ["O", 0.4773, 0.7098, 0.907], ["O", 0.4142, 0.1183, 0.8382], ["O", 0.8381, 0.1452, 0.7289], ["O", 0.184, 0.5051, 0.9067], ["Hf", 0.798, 0.0721, 0.8084], ["O", 0.0603, 0.7012, 0.9043], ["Hf", 0.1442, 0.1811, 0.8233], ["O", 0.0897, 0.0403, 0.858], ["O", 0.7813, 0.8632, 0.8436], ["O", 0.0968, 0.4661, 0.7214], ["O", 0.1492, 0.3335, 0.6615], ["O", 0.4845, 0.4982, 0.6615], ["O", 0.6124, 0.0075, 0.8353], ["O", 0.3994, 0.9116, 0.8952], ["Hf", 0.6405, 0.7038, 0.9304], ["O", 0.3314, 0.3534, 0.8485], ["Hf", 0.4126, 0.5128, 0.8118], ["Hf", 0.6737, 0.1728, 0.743], ["O", 0.8246, 0.6749, 0.9612], ["O", 0.3317, 0.6753, 0.6612], ["O", 0.9878, 0.4832, 0.6605], ["O", 0.5127, 0.0186, 0.6582], ["O", 0.1546, 0.8154, 0.9629], ["O", 0.6599, 0.3116, 0.9614], ["O", 0.9373, 0.9023, 0.7224], ["Sm", 0.5524, 0.3442, 0.857], ["O", 0.5151, 0.1584, 0.7767], ["O", 0.624, 0.9845, 0.7783], ["Hf", 0.9636, 0.5252, 0.8765], ["O", 0.1507, 0.3125, 0.9635], ["O", 0.5261, 0.5301, 0.9621], ["O", 0.0864, 0.5316, 0.7802], ["Hf", 0.1606, 0.154, 0.935], ["O", 0.0307, 0.6879, 0.7138], ["Hf", 0.9974, 0.8083, 0.9338], ["Sm", 0.6447, 0.5983, 0.7564], ["O", 0.5618, 0.5243, 0.8987], ["O", 0.6793, 0.3664, 0.6599], ["O", 0.7949, 0.5172, 0.8567], ["Sm", 0.5119, 0.3478, 0.9337], ["O", 0.5295, 0.9853, 0.7235], ["O", 0.6696, 0.8394, 0.9631], ["O", 0.4905, 0.9849, 0.9604], ["Hf", 0.3565, 0.4965, 0.8867], ["O", 0.9468, 0.1649, 0.8427], ["O", 0.0332, 0.7625, 0.8376], ["O", 0.6978, 0.9877, 0.892], ["O", 0.335, 0.8086, 0.7791], ["O", 0.706, 0.5624, 0.7085], ["Hf", 0.5094, 0.818, 0.7498], ["O", 0.0105, 0.9838, 0.9632], ["O", 0.2203, 0.0365, 0.7341], ["O", 0.8397, 0.6745, 0.6598], ["Hf", 0.8748, 0.5361, 0.6898], ["O", 0.207, 0.364, 0.7976], ["Sm", 0.039, 0.3099, 0.762], ["Hf", 0.8945, 0.0134, 0.8782], ["O", 0.3505, 0.1902, 0.6628], ["O", 0.8289, 0.2415, 0.7851], ["Hf", 0.1485, 0.6611, 0.7447], ["O", 0.8361, 0.1673, 0.6593], ["Hf", 0.147, 0.6902, 0.8128], ["Sm", 0.1387, 0.0831, 0.6926], ["O", 0.8731, 0.3487, 0.9033], ["O", 0.0191, 0.5019, 0.9624], ["Hf", 0.7813, 0.7914, 0.6907], ["O", 0.5592, 0.2388, 0.8985], ["O", 0.6085, 0.546, 0.8267], ["O", 0.3299, 0.1798, 0.9631], ["O", 0.6304, 0.755, 0.7248], ["Hf", 0.9498, 0.2778, 0.6946], ["Hf", 0.038, 0.9304, 0.7637], ["Hf", 0.5216, 0.3574, 0.6883], ["O", 0.3939, 0.3775, 0.7201], ["Hf", 0.014, 0.3526, 0.9338], ["O", 0.8387, 0.8229, 0.9082], ["Hf", 0.4574, 0.9984, 0.8072], ["Sm", 0.2335, 0.9499, 0.8677], ["O", 0.1552, 0.9872, 0.913], ["O", 0.8318, 0.7487, 0.7855], ["O", 0.1779, 0.8667, 0.6609], ["O", 0.3341, 0.7033, 0.7224], ["O", 0.1006, 0.2361, 0.7161], ["O", 0.3076, 0.3118, 0.91]]}, "structure_after_r2scan": {"lattice_angstrom": [[9.228, 5.328, 0.0], [-9.228, 5.328, 0.0], [0.0, 0.0, 44.002]], "sites_fractional": [["Si", 1.0, 0.4982, 0.6222], ["Si", 0.1662, 0.8419, 0.6234], ["Si", 0.9869, 0.9919, 0.6232], ["Si", 0.1613, 0.3329, 0.6235], ["Si", 0.3319, 0.6703, 0.6236], ["Si", 0.3379, 0.1699, 0.6237], ["Si", 0.4972, 0.5009, 0.6235], ["Si", 0.6628, 0.8327, 0.6232], ["Si", 0.5035, 0.0053, 0.6218], ["Si", 0.6704, 0.3384, 0.6221], ["Si", 0.8345, 0.6681, 0.6215], ["Si", 0.8311, 0.1664, 0.6221], ["C", 0.1651, 0.6702, 0.6097], ["C", 0.3347, 0.0042, 0.6083], ["C", 0.1635, 0.1638, 0.6114], ["C", 0.3306, 0.5006, 0.6096], ["C", 0.4988, 0.8342, 0.6086], ["C", 0.5008, 0.3362, 0.6089], ["C", 0.665, 0.666, 0.609], ["C", 0.8281, 0.9989, 0.6081], ["C", 0.6685, 0.1717, 0.6079], ["C", 0.8358, 0.5026, 0.608], ["C", 0.9982, 0.8344, 0.6079], ["C", 0.9988, 0.3329, 0.6078], ["Si", 0.1664, 0.6675, 0.5662], ["Si", 0.3335, 0.0009, 0.5657], ["Si", 0.1658, 0.1655, 0.5666], ["Si", 0.3328, 0.5002, 0.5661], ["Si", 0.4998, 0.8332, 0.5658], ["Si", 0.5, 0.3335, 0.5658], ["Si", 0.666, 0.6663, 0.5658], ["Si", 0.8321, 0.9995, 0.5655], ["Si", 0.6671, 0.1677, 0.5654], ["Si", 0.8339, 0.5004, 0.5653], ["Si", 0.9998, 0.8336, 0.5654], ["Si", 0.9999, 0.3333, 0.5654], ["C", 0.1667, 0.5, 0.5514], ["C", 0.3333, 0.8333, 0.5514], ["C", 0.1667, 1.0, 0.5514], ["C", 0.3333, 0.3333, 0.5514], ["C", 0.5, 0.6667, 0.5514], ["C", 0.5, 0.1667, 0.5514], ["C", 0.6667, 0.5, 0.5514], ["C", 0.8333, 0.8333, 0.5514], ["C", 0.6667, 1.0, 0.5514], ["C", 0.8333, 0.3333, 0.5514], ["C", 0.0, 0.6667, 0.5514], ["C", 0.0, 0.1667, 0.5514], ["Si", 0.1667, 0.5, 0.5084], ["Si", 0.3333, 0.8333, 0.5084], ["Si", 0.1667, 1.0, 0.5084], ["Si", 0.3333, 0.3333, 0.5084], ["Si", 0.5, 0.6667, 0.5084], ["Si", 0.5, 0.1667, 0.5084], ["Si", 0.6667, 0.5, 0.5084], ["Si", 0.8333, 0.8333, 0.5084], ["Si", 0.6667, 1.0, 0.5084], ["Si", 0.8333, 0.3333, 0.5084], ["Si", 0.0, 0.6667, 0.5084], ["Si", 0.0, 0.1667, 0.5084], ["C", 0.1667, 0.6667, 0.494], ["C", 0.3333, 0.0, 0.494], ["C", 0.1667, 0.1667, 0.494], ["C", 0.3333, 0.5, 0.494], ["C", 0.5, 0.8333, 0.494], ["C", 0.5, 0.3333, 0.494], ["C", 0.6667, 0.6667, 0.494], ["C", 0.8333, 0.0, 0.494], ["C", 0.6667, 0.1667, 0.494], ["C", 0.8333, 0.5, 0.494], ["C", 0.0, 0.8333, 0.494], ["C", 0.0, 0.3333, 0.494], ["Si", 0.1667, 0.6667, 0.4511], ["Si", 0.3333, 0.0, 0.4511], ["Si", 0.1667, 0.1667, 0.4511], ["Si", 0.3333, 0.5, 0.4511], ["Si", 0.5, 0.8333, 0.4511], ["Si", 0.5, 0.3333, 0.4511], ["Si", 0.6667, 0.6667, 0.4511], ["Si", 0.8333, 0.0, 0.4511], ["Si", 0.6667, 0.1667, 0.4511], ["Si", 0.8333, 0.5, 0.4511], ["Si", 0.0, 0.8333, 0.4511], ["Si", 0.0, 0.3333, 0.4511], ["C", 1.0, 0.5, 0.437], ["C", 0.1667, 0.8333, 0.437], ["C", 0.0, 0.0, 0.437], ["C", 0.1667, 0.3333, 0.437], ["C", 0.3333, 0.6667, 0.437], ["C", 0.3333, 0.1667, 0.437], ["C", 0.5, 0.5, 0.437], ["C", 0.6667, 0.8333, 0.437], ["C", 0.5, 1.0, 0.437], ["C", 0.6667, 0.3333, 0.437], ["C", 0.8333, 0.6667, 0.437], ["C", 0.8333, 0.1667, 0.437], ["Si", 1.0, 0.5, 0.3939], ["Si", 0.1667, 0.8333, 0.3939], ["Si", 0.0, 0.0, 0.3939], ["Si", 0.1667, 0.3333, 0.3939], ["Si", 0.3333, 0.6667, 0.3939], ["Si", 0.3333, 0.1667, 0.3939], ["Si", 0.5, 0.5, 0.3939], ["Si", 0.6667, 0.8333, 0.3939], ["Si", 0.5, 1.0, 0.3939], ["Si", 0.6667, 0.3333, 0.3939], ["Si", 0.8333, 0.6667, 0.3939], ["Si", 0.8333, 0.1667, 0.3939], ["C", 0.1667, 0.6667, 0.3796], ["C", 0.3333, 0.0, 0.3796], ["C", 0.1667, 0.1667, 0.3796], ["C", 0.3333, 0.5, 0.3796], ["C", 0.5, 0.8333, 0.3796], ["C", 0.5, 0.3333, 0.3796], ["C", 0.6667, 0.6667, 0.3796], ["C", 0.8333, 0.0, 0.3796], ["C", 0.6667, 0.1667, 0.3796], ["C", 0.8333, 0.5, 0.3796], ["C", 0.0, 0.8333, 0.3796], ["C", 0.0, 0.3333, 0.3796], ["H", 0.1667, 0.6667, 0.3553], ["H", 0.3333, 0.0, 0.3553], ["H", 0.1667, 0.1667, 0.3553], ["H", 0.3333, 0.5, 0.3553], ["H", 0.5, 0.8333, 0.3553], ["H", 0.5, 0.3333, 0.3553], ["H", 0.6667, 0.6667, 0.3553], ["H", 0.8333, 0.0, 0.3553], ["H", 0.6667, 0.1667, 0.3553], ["H", 0.8333, 0.5, 0.3553], ["H", 0.0, 0.8333, 0.3553], ["H", 0.0, 0.3333, 0.3553], ["Si", 0.005, 0.5012, 0.9996], ["Si", 0.1653, 0.8294, 0.001], ["Si", 0.9994, 0.9943, 0.0008], ["Si", 0.1654, 0.3298, 0.0012], ["Si", 0.3363, 0.6621, 0.0016], ["Si", 0.3336, 0.1666, 0.0008], ["Si", 0.5045, 0.5058, 0.9998], ["Si", 0.6669, 0.8357, 0.0001], ["Si", 0.4964, 0.9935, 0.9984], ["Si", 0.6688, 0.3269, 0.9988], ["Si", 0.8298, 0.6643, 0.9994], ["Si", 0.835, 0.1684, 0.9987], ["C", 0.1691, 0.6658, 0.0148], ["C", 0.3327, 0.9988, 0.0136], ["C", 0.1655, 0.1632, 0.0147], ["C", 0.334, 0.4945, 0.0148], ["C", 0.5006, 0.8324, 0.0148], ["C", 0.5034, 0.3349, 0.013], ["C", 0.6683, 0.6693, 0.0145], ["C", 0.8355, 0.0015, 0.0133], ["C", 0.6654, 0.161, 0.0135], ["C", 0.8341, 0.4985, 0.0126], ["C", 0.9978, 0.8283, 0.0146], ["C", 0.0004, 0.3332, 0.0144], ["Si", 0.1669, 0.6664, 0.0574], ["Si", 0.3335, 0.9997, 0.0569], ["Si", 0.1662, 0.1659, 0.0575], ["Si", 0.3336, 0.4986, 0.0574], ["Si", 0.5004, 0.8337, 0.0572], ["Si", 0.5008, 0.3339, 0.0566], ["Si", 0.6669, 0.6672, 0.0572], ["Si", 0.8335, 0.0006, 0.0568], ["Si", 0.6663, 0.1651, 0.0566], ["Si", 0.8334, 0.4997, 0.0565], ["Si", 0.9992, 0.832, 0.0574], ["Si", 0.9997, 0.3332, 0.0572], ["C", 0.1667, 0.5, 0.0714], ["C", 0.3333, 0.8333, 0.0714], ["C", 0.1667, 1.0, 0.0714], ["C", 0.3333, 0.3333, 0.0714], ["C", 0.5, 0.6667, 0.0714], ["C", 0.5, 0.1667, 0.0714], ["C", 0.6667, 0.5, 0.0714], ["C", 0.8333, 0.8333, 0.0714], ["C", 0.6667, 1.0, 0.0714], ["C", 0.8333, 0.3333, 0.0714], ["C", 0.0, 0.6667, 0.0714], ["C", 0.0, 0.1667, 0.0714], ["Si", 0.1667, 0.5, 0.1144], ["Si", 0.3333, 0.8333, 0.1144], ["Si", 0.1667, 1.0, 0.1144], ["Si", 0.3333, 0.3333, 0.1144], ["Si", 0.5, 0.6667, 0.1144], ["Si", 0.5, 0.1667, 0.1144], ["Si", 0.6667, 0.5, 0.1144], ["Si", 0.8333, 0.8333, 0.1144], ["Si", 0.6667, 1.0, 0.1144], ["Si", 0.8333, 0.3333, 0.1144], ["Si", 0.0, 0.6667, 0.1144], ["Si", 0.0, 0.1667, 0.1144], ["C", 0.1667, 0.6667, 0.1288], ["C", 0.3333, 0.0, 0.1288], ["C", 0.1667, 0.1667, 0.1288], ["C", 0.3333, 0.5, 0.1288], ["C", 0.5, 0.8333, 0.1288], ["C", 0.5, 0.3333, 0.1288], ["C", 0.6667, 0.6667, 0.1288], ["C", 0.8333, 0.0, 0.1288], ["C", 0.6667, 0.1667, 0.1288], ["C", 0.8333, 0.5, 0.1288], ["C", 0.0, 0.8333, 0.1288], ["C", 0.0, 0.3333, 0.1288], ["Si", 0.1667, 0.6667, 0.1717], ["Si", 0.3333, 0.0, 0.1717], ["Si", 0.1667, 0.1667, 0.1717], ["Si", 0.3333, 0.5, 0.1717], ["Si", 0.5, 0.8333, 0.1717], ["Si", 0.5, 0.3333, 0.1717], ["Si", 0.6667, 0.6667, 0.1717], ["Si", 0.8333, 0.0, 0.1717], ["Si", 0.6667, 0.1667, 0.1717], ["Si", 0.8333, 0.5, 0.1717], ["Si", 0.0, 0.8333, 0.1717], ["Si", 0.0, 0.3333, 0.1717], ["C", 1.0, 0.5, 0.1858], ["C", 0.1667, 0.8333, 0.1858], ["C", 0.0, 0.0, 0.1858], ["C", 0.1667, 0.3333, 0.1858], ["C", 0.3333, 0.6667, 0.1858], ["C", 0.3333, 0.1667, 0.1858], ["C", 0.5, 0.5, 0.1858], ["C", 0.6667, 0.8333, 0.1858], ["C", 0.5, 1.0, 0.1858], ["C", 0.6667, 0.3333, 0.1858], ["C", 0.8333, 0.6667, 0.1858], ["C", 0.8333, 0.1667, 0.1858], ["Si", 1.0, 0.5, 0.2289], ["Si", 0.1667, 0.8333, 0.2289], ["Si", 0.0, 0.0, 0.2289], ["Si", 0.1667, 0.3333, 0.2289], ["Si", 0.3333, 0.6667, 0.2289], ["Si", 0.3333, 0.1667, 0.2289], ["Si", 0.5, 0.5, 0.2289], ["Si", 0.6667, 0.8333, 0.2289], ["Si", 0.5, 1.0, 0.2289], ["Si", 0.6667, 0.3333, 0.2289], ["Si", 0.8333, 0.6667, 0.2289], ["Si", 0.8333, 0.1667, 0.2289], ["C", 0.1667, 0.6667, 0.2432], ["C", 0.3333, 0.0, 0.2432], ["C", 0.1667, 0.1667, 0.2432], ["C", 0.3333, 0.5, 0.2432], ["C", 0.5, 0.8333, 0.2432], ["C", 0.5, 0.3333, 0.2432], ["C", 0.6667, 0.6667, 0.2432], ["C", 0.8333, 0.0, 0.2432], ["C", 0.6667, 0.1667, 0.2432], ["C", 0.8333, 0.5, 0.2432], ["C", 0.0, 0.8333, 0.2432], ["C", 0.0, 0.3333, 0.2432], ["H", 0.1667, 0.6667, 0.2675], ["H", 0.3333, 0.0, 0.2675], ["H", 0.1667, 0.1667, 0.2675], ["H", 0.3333, 0.5, 0.2675], ["H", 0.5, 0.8333, 0.2675], ["H", 0.5, 0.3333, 0.2675], ["H", 0.6667, 0.6667, 0.2675], ["H", 0.8333, 0.0, 0.2675], ["H", 0.6667, 0.1667, 0.2675], ["H", 0.8333, 0.5, 0.2675], ["H", 0.0, 0.8333, 0.2675], ["H", 0.0, 0.3333, 0.2675], ["O", 0.953, 0.9624, 0.6603], ["O", 0.4229, 0.6319, 0.8491], ["O", 0.0001, 0.1631, 0.9117], ["Sm", 0.3087, 0.4964, 0.6956], ["O", 0.088, 0.5265, 0.8435], ["O", 0.3292, 0.821, 0.8378], ["Hf", 0.8197, 0.705, 0.8303], ["O", 0.2147, 0.0905, 0.7888], ["O", 0.9684, 0.0595, 0.7878], ["Sm", 0.2843, 0.7446, 0.9317], ["Sm", 0.6468, 0.1134, 0.9246], ["Sm", 0.3519, 0.8746, 0.6879], ["O", 0.488, 0.6433, 0.7777], ["O", 0.3446, 0.6482, 0.9658], ["Hf", 0.5133, 0.843, 0.8678], ["O", 0.0864, 0.7705, 0.7745], ["O", 0.4667, 0.379, 0.7828], ["O", 0.8435, 0.1854, 0.9611], ["O", 0.8152, 0.353, 0.7137], ["Hf", 0.3857, 0.205, 0.7557], ["O", 0.5363, 0.2286, 0.7222], ["O", 0.662, 0.8195, 0.6603], ["O", 0.4762, 0.7042, 0.9071], ["O", 0.4092, 0.1036, 0.8353], ["O", 0.8435, 0.1404, 0.727], ["O", 0.1821, 0.5004, 0.9061], ["Hf", 0.7987, 0.0624, 0.8093], ["O", 0.0608, 0.701, 0.9038], ["Hf", 0.1437, 0.1733, 0.8229], ["O", 0.0866, 0.0307, 0.8573], ["O", 0.782, 0.8628, 0.8427], ["O", 0.0949, 0.465, 0.7207], ["O", 0.1479, 0.3311, 0.661], ["O", 0.4878, 0.492, 0.6614], ["O", 0.6164, 0.0076, 0.8362], ["O", 0.4145, 0.9135, 0.8949], ["Hf", 0.6415, 0.7026, 0.9306], ["O", 0.3338, 0.3447, 0.8487], ["Hf", 0.4118, 0.5029, 0.8119], ["Hf", 0.6801, 0.1673, 0.7418], ["O", 0.8237, 0.673, 0.9612], ["O", 0.3305, 0.6755, 0.6609], ["O", 0.9899, 0.4813, 0.6599], ["O", 0.5133, 0.016, 0.658], ["O", 0.1513, 0.8148, 0.9636], ["O", 0.667, 0.31, 0.9619], ["O", 0.9359, 0.8938, 0.7222], ["Sm", 0.556, 0.3348, 0.8537], ["O", 0.5185, 0.144, 0.7756], ["O", 0.6253, 0.9614, 0.7801], ["Hf", 0.9675, 0.5225, 0.8765], ["O", 0.151, 0.3122, 0.9635], ["O", 0.5274, 0.5313, 0.9621], ["O", 0.0843, 0.5251, 0.78], ["Hf", 0.1595, 0.1525, 0.9358], ["O", 0.0374, 0.6893, 0.7132], ["Hf", 0.997, 0.8062, 0.934], ["Sm", 0.644, 0.5791, 0.7569], ["O", 0.5633, 0.524, 0.8984], ["O", 0.6828, 0.3627, 0.6595], ["O", 0.8013, 0.5179, 0.8564], ["Sm", 0.5162, 0.344, 0.9334], ["O", 0.539, 0.9774, 0.7239], ["O", 0.6699, 0.8406, 0.9628], ["O", 0.4833, 0.978, 0.9612], ["Hf", 0.3577, 0.4916, 0.8868], ["O", 0.9504, 0.1617, 0.8428], ["O", 0.0382, 0.7581, 0.837], ["O", 0.7016, 0.9758, 0.8916], ["O", 0.3348, 0.8002, 0.7785], ["O", 0.709, 0.5545, 0.7075], ["Hf", 0.5121, 0.8071, 0.7493], ["O", 0.0083, 0.9816, 0.9632], ["O", 0.2245, 0.0223, 0.7335], ["O", 0.8413, 0.6702, 0.6594], ["Hf", 0.8809, 0.5349, 0.6895], ["O", 0.2059, 0.3585, 0.7991], ["Sm", 0.0403, 0.3023, 0.7616], ["Hf", 0.9001, 0.0102, 0.8785], ["O", 0.3575, 0.1888, 0.6621], ["O", 0.8207, 0.2271, 0.7842], ["Hf", 0.1494, 0.6559, 0.7446], ["O", 0.836, 0.1661, 0.6588], ["Hf", 0.1489, 0.6824, 0.8127], ["Sm", 0.1411, 0.0733, 0.691], ["O", 0.8725, 0.3475, 0.9034], ["O", 0.0215, 0.5024, 0.9623], ["Hf", 0.7803, 0.7851, 0.6897], ["O", 0.5551, 0.2278, 0.8967], ["O", 0.6171, 0.5495, 0.8242], ["O", 0.3274, 0.1758, 0.9634], ["O", 0.6272, 0.741, 0.724], ["Hf", 0.9563, 0.2777, 0.6931], ["Hf", 0.0373, 0.9213, 0.7633], ["Hf", 0.5287, 0.3521, 0.6882], ["O", 0.4087, 0.3746, 0.7224], ["Hf", 0.0134, 0.3515, 0.9341], ["O", 0.84, 0.8186, 0.9077], ["Hf", 0.4608, 0.985, 0.8063], ["Sm", 0.2363, 0.9424, 0.868], ["O", 0.1545, 0.9864, 0.9137], ["O", 0.8383, 0.7484, 0.7857], ["O", 0.1718, 0.8701, 0.6599], ["O", 0.3352, 0.6986, 0.7228], ["O", 0.1116, 0.24, 0.7152], ["O", 0.3045, 0.3077, 0.9098]]}, "definitions": "The barrier for holes is the channel's valence edge less the insulator's, and that for electrons is the insulator's conduction edge less the channel's. By our own rule, the glass's valence edge passes over one filled level for every 20 anions, which in oxides usually puts it 0.2 to 0.7 eV under the highest, and with nitrogen can put it further. Its conduction edge passes over up to as many empty levels that are spread over fewer than ten atoms.", "run_times": ["r²SCAN and HSE06 on the channel's crystal in our DFT code (8 atoms): 8 s on 16 vCPUs (Intel Xeon).", "melt, quench and vibrations of the glass with PET-MAD, 6 runs (97 atoms): 1,700 to 1,896 s each on 4 vCPUs (AMD EPYC).", "r²SCAN relaxation of the glass in our DFT code, 6 runs (97 atoms): 146 to 876 s each on 16 vCPUs (AMD EPYC, Intel Xeon).", "levels of the glass in our DFT code, once with HSE06 and twice with dielectric-dependent PBE0, 6 runs (97 atoms): 410 to 712 s each on 16 vCPUs (AMD EPYC, Intel Xeon).", "melt and quench of the insulator on the channel with PET-MAD, 10 runs (274 atoms): 766 to 1,724 s each on 16 vCPUs (AMD EPYC, Intel Xeon).", "r²SCAN relaxation of the stack in our DFT code, 10 runs (370 atoms): 280 to 985 s each on 16 vCPUs (Intel Xeon)."]}